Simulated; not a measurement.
{"formula": "RbNa2Hg2Br7", "space_group": "Imm2", "property": "relaxed structure and formation energy", "method": {"name": "r²SCAN+rVV10", "program": "dft"}, "notes": ["The values with spin–orbit coupling rest on a further run, with no atom moved. All the others leave it out.", "The hull is built from a list of measured and predicted phases of these elements, in the same method. Most of those were relaxed by a learned potential and then loosely by DFT, which in a few left the potential's cell as it was.", "A label such as Br1 counts that element's sites, in the structure's order.", "The formation energy is relative to bcc Rb, bcc Na, solid Hg and solid Br₂.", "Our list of phases has no other structure of this formula, so none was compared.", "The gap of a halide in r²SCAN+rVV10 is typically 25 to 35% too narrow, by our tests."], "caution": "Some of these results are doubtful; see the notes after them.", "values": {"formation_energy_eV_per_atom": -1.173, "energy_above_hull_meV_per_atom": 45, "cohesive_energy_eV_per_atom": 2.42, "band_gap_eV": 1.11, "gap_is_direct": false, "least_direct_gap_eV": 1.74, "density_g_per_cm3": 4.92, "volume_Å3_per_atom": 30.73, "magnetic_order": "none", "formation_energy_with_spin_orbit_eV_per_atom": -1.168, "band_gap_with_spin_orbit_eV": 1.07, "least_direct_gap_with_spin_orbit_eV": 1.64, "dimensions_of_bonding": 3, "is_polar": true, "nearest_neighbours_Å": {"Hg–Br": 2.65, "Na–Br": 2.87, "Rb–Br": 3.66}, "neighbours": {"Rb": "10 Br at 3.66 to 3.94 Å", "Na": "6 Br at 2.87 to 3.07 Å [NaBr₆ octahedron, angles 86 to 95°]", "Hg": "5 Br at 2.65 to 2.91 Å [HgBr₅ square pyramid; 1 more Br at 3.45 Å]", "Br1": "2 Hg at 2.66 Å (136° apart) and 2 Rb at 3.66 Å", "Br2": "1 Na at 2.87 Å, 2 Hg at 2.91 Å and 2 Rb at 3.74 and 3.94 Å", "Br3": "1 Hg at 2.69 Å and 4 Na (2 at 2.89, 1 at 3.03 and 1 at 3.07 Å)", "Br4": "1 Hg at 2.65 Å, 1 Na at 2.88 Å and 2 Rb at 3.76 Å"}, "shortest_distances_of_other_pairs_Å": {"Na–Hg": 3.83}, "lowest_mixture_of_other_formulas": [{"formula": "RbHgBr3", "space_group": "Pnma", "share_of_atoms": 0.417, "formation_energy_eV_per_atom": -1.157, "structure_is_by_analogy": true}, {"formula": "NaBr", "space_group": "Fm-3m", "share_of_atoms": 0.333, "formation_energy_eV_per_atom": -1.8, "structure_is_from": "the Materials Project"}, {"formula": "HgBr2", "space_group": "Cmc2_1", "share_of_atoms": 0.25, "formation_energy_eV_per_atom": -0.542, "structure_is_from": "the Materials Project"}], "energy_above_that_mixture_meV_per_atom": 45}, "structure": {"cell": {"a": 5.776, "b": 20.943, "c": 6.097}, "sites": [["Rb", "2a", 0, 0, 0], ["Na", "4d", 0, 0.2482, 0.4595], ["Hg", "4d", 0, 0.3822, 0.0323], ["Br", "2b", 0, 0.5, 0.8683], ["Br", "4d", 0, 0.1113, 0.4793], ["Br", "4d", 0, 0.2555, 0.9564], ["Br", "4d", 0, 0.3857, 0.4666]], "relaxed_in": "r²SCAN+rVV10", "before_relaxation": {"source": "a calculated one from the Alexandria database", "space_group": "Imm2", "cell": {"a": 5.848, "b": 20.396, "c": 7.061}, "sites": [["Rb", "2a", 0, 0, 0], ["Na", "4d", 0, 0.2545, 0.4683], ["Hg", "4d", 0, 0.3876, 0.0084], ["Br", "2b", 0, 0.5, 0.8011], ["Br", "4d", 0, 0.1124, 0.4483], ["Br", "4d", 0, 0.2602, 0.8915], ["Br", "4d", 0, 0.3951, 0.383]]}}, "notes_on_the_results": {"notes": ["DFT reaches this structure both by itself and after a learned potential has taken the relaxation's first steps. No distortion of lower symmetry was looked for, except any that an order of spins or orbitals brings, so the crystal may be unstable against one.", "The crystal's relaxation moved far from the starting structure.", "Through its 6 Br, Na shares edges with 4 Na and 3 Hg, and corners with 4 Na (Na–Br–Na 174 to 177°) and 1 Hg. Through its 5 Br, Hg shares edges with 3 Na, and corners with 1 Na and 3 Hg (Hg–Br–Hg 136 to 166°). That count leaves out Rb.", "No moments survive from a start with parallel spins.", "The band gap is indirect, from the zone-boundary point k = (0.5, 0.5, 0) to Γ. The least direct gap lies at Γ. Here k is in the reciprocal axes of the conventional cell."], "on_the_method": {"known_error": "On compounds with a large volume per atom in our tests, it missed measured formation enthalpies by 0.06 eV per atom and volumes by 1.7% on average. Its competing phases and elements may have used any of our builds. Put on one zero, their energies agreed within 0.13 meV per atom in nine of ten, but about one magnetic run in fifty ended in another state."}}, "run_times": {"relaxation_and_ground_state": ["The learned potential PET-MAD, first guess at the structure, which DFT may not use (12 atoms): 11 s on 4 vCPUs (Intel Xeon).", "r²SCAN+rVV10 single point, 4 runs (12 atoms): from 18 s (24 k-points) to 41 s (144 k-points) on 4 vCPUs (Intel Xeon), summing to 1.9 min.", "r²SCAN+rVV10 relaxation, 3 runs (12 atoms): from 19 s (24 k-points, 2 steps) to 52 s (24 k-points, 9 steps) on 4 vCPUs (Intel Xeon), summing to 1.7 min.", "r²SCAN+rVV10 relaxation (12 atoms, 32 k-points, 2 steps): 4 s on 16 vCPUs (AMD EPYC).", "r²SCAN+rVV10 single point with band energies (12 atoms, 32 k-points, bands at 61 k-points): 6 s on 16 vCPUs (AMD EPYC).", "r²SCAN+rVV10 single point with band energies, 2 runs (12 atoms, 32 k-points): 21 s (bands at 11 k-points) and 29 s (bands at 20 k-points) on 4 vCPUs (Intel Xeon).", "r²SCAN+rVV10+SOC single point with band energies (12 atoms, 24 k-points, bands at 12 k-points): 31 s on 16 vCPUs (Intel Xeon).", "Together these used 29 vCPU-minutes."]}}